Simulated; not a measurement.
{"formula": "Hf3SnCN", "space_group": "P-3m1", "property": "Mössbauer parameters", "of": {"nucleus": "119Sn"}, "method": {"name": "r²SCAN", "program": "dft", "known_error": "In our tests its isomer shifts missed 27 measured ones by 0.12 mm/s on average, and its splittings were typically a quarter off, and too large for tin(II)."}, "notes": ["The parameters are for atoms at rest. Velocities are for the γ ray of 23.87 keV. The splitting has the sign of eQVzz, for the excited level's tabulated quadrupole moment Q of −132 mb (Stone, IAEA, INDC(NDS)-0833, 2021).", "The isomer shift is against CaSnO₃ or SnO₂, from the density at the nucleus by a straight line that is fitted to the measured shifts of 27 sites. How well it ranks similar crystals hasn't been tested.", "Spin–orbit coupling is left out, which can move the gradients at and beside Hf and Sn. In our tests it moved some heavy elements' by next to nothing, and Bi's in Bi₂Se₃ by over half."], "values": {"sites": {"Sn": {"isomer_shift_mm_per_s": 1.95, "quadrupole_splitting_mm_per_s": 2.2, "Vzz_1e21_V_per_m2": -26.6, "asymmetry": 0, "Vzz_axis": "along c"}}}, "structure": {"cell": {"a": 3.262, "c": 19.864}, "sites": [["Hf", "1a", 0, 0, 0], ["Hf", "1b", 0, 0, 0.5], ["Hf", "2d", "1/3", "2/3", 0.1291], ["Hf", "2d", "1/3", "2/3", 0.3698], ["Sn", "2c", 0, 0, 0.2503], ["C", "2d", "1/3", "2/3", 0.9306], ["N", "2d", "1/3", "2/3", 0.5632]], "relaxed_in": "r²SCAN", "starting_structure": "a calculated one from the Open Quantum Materials Database"}, "ground_state": {"method": "r²SCAN", "program": "dft", "energy_above_hull_meV_per_atom": 54, "magnetic_order": "none"}, "notes_on_the_results": {"notes": ["By Löwdin's projections, Sn's valence shell holds 1.36 s and 2.81 p electrons, of which the p orbital along the axis of Vzz holds 1.18 electrons, and the two across it 0.81 each on average. These counts move charge from anions to cations, so they compare only between sites with like neighbours, and to about 0.03 electron. In our tests such counts followed large changes of a gradient, but not always those of about 10%. In a few test crystals an s electron was worth about +3.6 mm/s of shift, and a p electron −0.4."]}, "run_times": {"this_property": ["r²SCAN single point with electric field gradients (12 atoms, 1,452 k-points): 19 s on 16 vCPUs (AMD EPYC).", "r²SCAN single point with electric field gradients (12 atoms, 450 k-points): 73 s on 4 vCPUs (Intel Xeon).", "r²SCAN single point (12 atoms, 450 k-points): 73 s on 4 vCPUs (Intel Xeon).", "Together these used 15 vCPU-minutes."]}}